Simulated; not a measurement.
{"formula": "Rb3Np3VS8", "space_group": "R-3m", "property": "magnetic ordering temperature, exchange couplings and magnons", "method": {"name": "r²SCAN linear response, with a classical Monte Carlo", "program": "The DFT code and UppASD 6.0.2", "known_error": "On insulators it came within a fifth of the measured ordering temperature for 10 of 16 in our first test, but within a quarter for only 3 of 11 in a second, where it gave 0.5 to 5 times the measured one."}, "notes": ["These values belong to the calculated collinear order, which may well not be the real one, and another order would have others.", "The spins are turned slightly, with all the electrons free to relax, and the energy is mapped on E = −Σ J e·e over pairs of unit vectors, so a positive J favours parallel spins.", "The response is on a k-mesh of 75 points, with 162 empty bands and a smearing of 0.05 eV.", "The Curie–Weiss temperature is much rougher than an ordering temperature, and can have the wrong sign where couplings compete.", "The remaining notes are on the crystal's structure and ground state.", "A partly filled 5f shell has several states in r²SCAN, and a calculation can end in one that is up to 0.1 eV per atom above the lowest, with another gap and another ranking of the magnetic orders.", "The ground state's moments on neptunium are the spins alone, without the orbital moments that spin–orbit coupling brings. The real moments on neptunium, and their order, may be quite different, or they may vanish.", "r²SCAN puts the filled 5f levels of neptunium too high and the empty ones too low, so the real gap may be much wider than r²SCAN's.", "The ground state's two gaps alone don't show whether spin–orbit coupling has inverted the bands.", "With spin–orbit coupling a gap in r²SCAN+rVV10 is usually too narrow, unless the bands are inverted, so it needn't be nearer the real one than the gap without.", "r²SCAN+rVV10 can choose the wrong magnetic order, or give one to a crystal that really has none."], "caution": "Some of these results are doubtful; see the notes after them.", "values": {"curie_temperature_K": null}, "structure": {"cell": {"a": 7.919, "c": 23.248}, "sites": [["Rb", "9d", 0.5, 0, 0.5], ["Np", "9e", 0.5, 0, 0], ["V", "3a", 0, 0, 0], ["S", "6c", 0, 0, 0.2673], ["S", "18h", 0.159, 0.841, 0.0608]], "relaxed_in": "r²SCAN+rVV10", "starting_structure": "a calculated one from the Alexandria database"}, "ground_state": {"method": "r²SCAN+rVV10", "program": "dft", "energy_above_hull_meV_per_atom": 47, "magnetic_order": "ferromagnetic", "kind_of_order_is_decided_in_this_method": false}, "notes_on_the_results": {"notes": ["Because of the f moments of Np, none of the figures below is given as a value.", "In this calculation it is an insulator, with a gap of 0.35 eV. That is judged on a k-mesh, between whose points so narrow a gap may close. Its spins are Np 3.46 and V 2.61 μB, with what they induce around them. Spin–orbit coupling is left out, and the functional describes the f moments of Np badly, so what follows may be far from the truth.", "The chief couplings in meV, each with the first atom's number of such neighbours: Np–Np +12.5 (2.67 at 3.96 Å), +5.7 (1.33 at 3.96 Å), −0.5 to +1.3 (6 at 7.92 Å); Np–V +20.1 (1.33 at 3.96 Å), +8.7 (0.667 at 3.96 Å); V–V −0.02 (6 at 9.00 Å). They are chosen by strength, number and nearness, and the strongest left out is V–V +1.6 (4 at 7.92 Å), −0.3 (2 at 7.92 Å).", "All of one atom's couplings add up to: Np +75.0, V +103 meV. The model fades them out between 7 and 14 Å, and each sum is of the faded ones, though the chief couplings are given whole. Pairs that the crystal's symmetry relates have different couplings in this order, which no Heisenberg model on a rigid lattice would give. One cause may be that the order strains the cell, so that the pairs' lengths differ from those listed by up to 0.03 Å. The couplings are therefore averaged for all but the magnons, and then add up to: Np +75.0, V +103 meV.", "In the model this order is stable against every small turn, so no spiral, canting or other order lies lower.", "In a classical Monte Carlo (UppASD) it orders at 157 K, against 323 K in mean field. In one direction its order has next to no stiffness, since its layers or chains are hardly coupled or since couplings cancel, and a lone layer or chain of such spins never quite orders. So the Monte Carlo's figure is only an estimate: the temperature at which the order spreads across the finite sample that was simulated, or across one of its layers. Whether and where the real crystal orders would depend on its anisotropy and on quantum fluctuations, which are left out. The Curie–Weiss temperature is +300 K for these classical spins.", "Magnons, by UppASD's linear spin-wave theory without anisotropy: their band is 100 meV wide, and some spins twist almost freely, at least in one direction, so no stiffness is given for the long waves.", "With the same couplings, quantum spins that all had one S would have mean-field and Curie–Weiss temperatures (S + 1)/S times as large as these classical ones. But the model's moments differ in size, and if the real spins do too, no such factor holds.", "The remaining notes are on the crystal's structure and ground state.", "The magnetic order is undecided, since an order that lay near or below parallel spins in rougher runs has no final run on this structure.", "A distortion to a lower symmetry strains the crystal by up to 0.4% and shifts atoms by up to 0.04 Å, which is averaged out in the structure that is given."]}, "run_times": {"this_property": ["r²SCAN single point (15 atoms, 36 k-points, spin-polarised, light settings): 90 s on 4 vCPUs (Intel Xeon).", "r²SCAN single point with exchange couplings (15 atoms, 75 k-points, spin-polarised): 7.9 min on 32 vCPUs (Intel Xeon).", "UppASD, classical Heisenberg Monte Carlo temperature scan with the model's ground state and spin waves (4 spins and 204 couplings per cell, supercells of some thousands of spins): 47 s on 16 vCPUs (AMD EPYC).", "Together these used 4.5 vCPU-hours."]}}